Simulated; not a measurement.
{"formula": "MoSi2", "space_group": "I4/mmm", "property": "dilute substitutional solute", "of": {"solute": "La"}, "method": {"name": "r²SCAN supercell, relaxed in a fixed cell and corrected for its strain", "program": "dft", "known_error": "In pure non-magnetic metals, plain r²SCAN missed 22 measured heats of solution by 0.13 eV on average and up to 0.5, 32 changes of volume by 0.6 Å³ and up to 3.8, with transition metals' the worst, and 18 bindings with a vacancy by 0.07 eV and up to 0.2, and all three heats at saturation were 0.3 to 0.7 eV too high; no compound was checked."}, "notes": ["One atom of La took the place of one of Si or Mo in a supercell of 60 atoms that repeats every 10.1 Å, and the atoms were relaxed in the fixed cell. Each of two unlike sites was calculated.", "No site between the atoms was calculated. Each relaxation kept its starting symmetry, so a lower form with less would have been missed. Zero-point motion and the entropy of vibrations are left out."], "caution": "Some of these results are doubtful; see the notes after them.", "structure": {"cell": {"a": 3.202, "c": 7.819}, "sites": [["Mo", "2a", 0, 0, 0], ["Si", "4e", 0, 0, 0.3353]], "relaxed_in": "r²SCAN", "starting_structure": "a measured one from the Crystallography Open Database"}, "values": {"replaces": "Si", "heat_of_solution_from_its_element_eV": 4.35, "chemical_potential_of_the_replaced_atom_for_that_heat_from_its_element_eV": -0.55, "heat_of_solution_at_saturation_eV": 5.44, "change_of_volume_Å3_per_solute_atom": 18.7, "strongest_binding_with_a_neighbouring_vacancy_that_is_not_rare_at_that_chemical_potential_eV": null}, "ground_state": {"method": "r²SCAN", "program": "dft", "energy_above_hull_meV_per_atom": 0, "magnetic_order": "none"}, "notes_on_the_results": {"notes": ["With a vacancy of Si at 2.63 Å, a check fails. The electrons or holes that it frees crowd the bands of so small a supercell, which can make its energy far too high. So any figure below for the binding energy is only as calculated, and doesn't count as a value.", "Its heat of solution on Si is 4.35 eV, counted from double hcp La (space group P6_3/mmc). That is for the growth of the host that favours the solute most, with a chemical potential, counted from the element at 0 K, of −0.55 eV for Si, in equilibrium with solid Mo₅Si₃ from the Materials Project. It would be 5.82 eV on Mo, in the growth that favours each. So those differences aren't site preferences. In a growth in which the host is poorest in Si, the La prefers the site of Si to that of Mo by 2.57 eV. In a growth in which the host is poorest in Mo, the La prefers the site of Si to that of Mo by 0.91 eV. At saturation the heat on Si is 5.44 eV, with chemical potentials, counted from the elements at 0 K, of −1.09 eV for La and −0.55 eV for Si, in equilibrium with solid La₃Si₄ from Alexandria and solid Mo₅Si₃ from the Materials Project. That heat depends on how stable solid La₃Si₄ really is, for which only a predicted structure was used. The higher that is, the less dissolves.", "Relaxing moves the nearest atoms: 5 Si by 0.01 to 0.26 Å outwards; 5 Mo by 0.13 Å outwards on average. By the cell's stress and the host's bulk modulus, each atom of La would swell the crystal by 18.7 Å³, or 140% of a mean atom's volume. For the fixed cell's strain, 0.20 eV has been taken off its energy there. For so large a misfit, larger cells changed the heats by up to 0.2 eV in our tests. No moment was put on the solute.", "Its binding energy with a vacancy of Si at 2.63 Å is 2.78 eV, so they attract. There the La, which is on Si, moves 0.65 Å towards the empty site, which is 25% of the way. With other neighbours it is 1.44 eV for Mo at 2.60 Å and 1.23 eV for Si at 2.58 Å. Each is counted from the solute and the vacancy in cells of their own, with every cell corrected for its strain. A lone vacancy takes 2.39 eV on Si and 3.61 eV on Mo, in the growth for which the heat of solution is given. A kind that takes over 0.3 eV more than the cheapest is rare, and its binding doesn't count.", "With a vacancy of Mo at 2.62 Å, the La moves over half way into the empty site, and the cell lies 4.28 eV under the two apart. That can part into other defects than those two, so it isn't counted as a binding, though it may be bound."]}, "run_times": {"this_property": ["Choice of a supercell: 4 s on 16 vCPUs (Intel Xeon).", "r²SCAN single point, 3 runs (3 atoms, 4,000 k-points): 35 to 55 s each on 4 vCPUs (Intel Xeon), summing to 2.4 min.", "r²SCAN single point, 16 runs: from 20 s (59 atoms, 3×3×3 k-mesh, spin-polarised) to 4.7 min (59 atoms, 200 k-points) on 16 vCPUs, summing to 24 min.", "r²SCAN relaxation in a fixed cell, 16 runs (3×3×3 k-mesh): from 16 s (60 atoms, 4 steps) to 76 s (59 atoms, 8 steps) on 16 vCPUs (AMD EPYC), summing to 9.9 min.", "Together these used 9.1 vCPU-hours.", "Its runs, timed or not, include those on the perfect crystal, but not any shared ones behind its elements' energies and its competing phases."]}}